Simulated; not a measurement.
{"formula": "FePd3", "space_group": "Pm-3m", "property": "magnetic ground state among collinear orders", "method": {"name": "r²SCAN", "program": "dft", "known_error": "On metals of V to Ni other than oxides and halides in our tests, it told rightly whether a magnet has a net moment or is an antiferromagnet in 82 of 96, made strong magnets' net moments 14% too large on average, and gave moments to 13 of 22 that have no magnetic order."}, "notes": ["The moments are spins alone, and a site's is that within a sphere whose radius is about 0.4 of its atom's shortest bond.", "Moments that are too large can reverse the polarisation's sign, as they do in iron.", "r²SCAN puts the magnetic metals Cr, Fe and Co too low in energy beside many of their compounds, so one that has been made can seem unstable, most of all where that element is among its competing phases.", "In our tests r²SCAN made most magnetic metals' net moments too large, a few by over half. A weak moment can be several times too large, and even a large one may not be real."], "caution": "Some of these results are doubtful; see the notes after them.", "structure": {"cell": {"a": 3.861}, "sites": [["Fe", "1a", 0, 0, 0], ["Pd", "3c", 0, 0.5, 0.5]], "relaxed_in": "r²SCAN", "starting_structure": "a calculated one from the Materials Project"}, "values": {"magnetic_order": "ferromagnetic", "kind_of_order_is_decided_in_this_method": true, "net_moment_μB_per_formula_unit": 4.45, "magnetisation_T": 0.9, "site_moments_μB": {"Fe": 3.57, "Pd": 0.35}, "spin_polarisation_at_fermi_level_percent": -48, "list_of_orders": [{"order": "parallel spins", "energy_meV_per_magnetic_atom": 0}, {"order": "spins opposed in 1/6 of the Fe–Fe pairs at 3.86 Å", "energy_meV_per_magnetic_atom": 82}, {"order": "spins opposed in 1/3 of the Fe–Fe pairs at 3.86 Å", "energy_meV_per_magnetic_atom": 82}, {"order": "spins opposed in 2/3 of the Fe–Fe pairs at 3.86 Å", "energy_meV_per_magnetic_atom": 102}, {"order": "spins opposed in all of the Fe–Fe pairs at 3.86 Å", "energy_meV_per_magnetic_atom": 175}]}, "measured": ["The measured magnetic order is ferromagnetic (quoted by Bercoff et al., Materials Research Bulletin, 2023).", "The measured net moment is 4.4 μB per formula unit, reduced to 0 K, by magnetic induction measurements (Wollan et al., Journal of the Physical Society of Japan, 1962).", "The measured ordered moment of its Fe atoms is 3 μB, a preliminary value, reduced to 0 K, by neutron diffraction, on an ordered as-cast sample (Wollan et al., Journal of the Physical Society of Japan, 1962).", "A real order can be non-collinear, or repeat over a longer distance than any of the few arrangements that are calculated.", "A measured moment includes the orbital part, which a calculation without spin–orbit coupling leaves out.", "An ordered moment that is measured by neutrons includes the orbital part, and in an antiferromagnet is lowered by zero-point fluctuations of the spins, while a calculated one is the spin within a sphere.", "Measured: ordered moment 3 μB (for Fe, atomically ordered, neutron diffraction).", "Measured: ordered moment 0.51 μB (Cu3Au type, for Pd, 300 K, neutron diffraction and magnetization).", "Measured: ordered moment 2.73 μB (AuCu3 type, for Fe, literature value, atomic order possibly incomplete).", "Measured: ordered moment 0.42 μB (ordered, for Pd).", "Measured: ordered moment 2.73 μB (ordered AuCu3 type, for Fe).", "Measured: ordered moment 0.5 μB (Cu3Au type, for Pd).", "Measured: saturation moment per atom 0.975 μB (Cu3Au type (L1_2)).", "Measured: saturation moment per atom 1.09 μB (Cu3Au type, 0 K, ordered state).", "Measured: saturation moment per atom 1.1 μB (magnetic induction).", "Measured: saturation moment per atom 1.06 μB (Cu3Au type, 300 K).", "Measured: saturation moment per atom 1 μB (Cu3Au type, approximate value)."], "ground_state": {"method": "r²SCAN", "program": "dft", "energy_above_hull_meV_per_atom": 2}, "notes_on_the_results": {"notes": ["By their coarse meshes of k-points, the list's energies can be several meV off.", "The polarisation is averaged over about 0.1 eV, and is negative since it favours the minority spin.", "This is the lowest state found from seven collinear starts. The list's distances and energies, per Fe, are from rougher runs with fewer k-points, on the structure relaxed from parallel spins. With the two compared states relaxed and with the full k-points, the best other state of short period lies 87 meV per Fe higher. An order that turns over less often, as with two layers up and two down, lies closer to parallel spins, at +82 meV per Fe in the rougher runs, but isn't counted as the best other state. The list leaves out the state without moments, which lies at +2442."]}}